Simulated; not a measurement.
{"series": "Crystals in Fm-3m with 2 Ag, 1 Mg and 1 X in the primitive cell: Hall coefficients", "what_changes": "the element X, and at times its site or the structure's type", "about": "These values are gathered from the members' own records, and the series may have further members that aren't given here. A pair of members is compared in the methods that have both. The methods disagree on it if two put it in opposite orders, each by more than any stated margin, and it's otherwise too close to tell if one is within that margin. Signs are counted likewise. A percentage is null where the mean size is within the margin. Agreement between methods doesn't show that they're right.", "quantities": [{"quantity": "the mean weak-field Hall coefficient at 295 K, for equal mean free paths, in 1e-10 m³/C", "methods_and_checks": ["Plane-wave PAW DFT, on perfect crystals at zero pressure, some of which may really be disordered, or stable only at another pressure or temperature. The main method is r²SCAN. Every method takes the main one's 0 K lattice. The transport is semiclassical, and the scattering isn't calculated: all states are assumed to have equal paths. The mean is a third of the Hall tensor's trace, and is negative for electrons. Our Hall coefficients missed their lab check, which was fixed beforehand for equal paths. In 15 nonmagnetic compounds at room temperature, two of them silicides and none an aluminide, the main method's differed from the measured ones by a median 59%, with one sign wrong, and 5 of 14 elements' signs were wrong too. For equal times the compounds' differed by 57%, with no sign wrong. With the phonons' own scattering they differed by 39%, with no sign wrong, in the 14 that gave a value. Most of the measurements are of films or were read off figures, and three doubtful ones were left out. Other studies of three of our worst misses, which we looked for only afterwards, differ from those used by up to tenfold and lie nearer to ours, so these figures may overstate our errors up to twofold."], "members": [{"member": "MgAg2Zn (Fm-3m)", "note": "In HSE06 the program warned of a possible lower state, with a gap or unpaired spins, though true metals can get that warning too. None was searched for.", "r²SCAN": 0.557, "PBEsol": 0.538, "LAK": 0.575, "HSE06": 0.556, "r²SCAN with spin–orbit coupling": 0.544}, {"member": "MgAg2Cd (Fm-3m)", "note": "In HSE06 the program warned of a possible lower state, with a gap or unpaired spins, though true metals can get that warning too. None was searched for.", "r²SCAN": 0.598, "PBEsol": 0.581, "LAK": 0.608, "HSE06": 0.6, "r²SCAN with spin–orbit coupling": 0.595}, {"member": "MgAg2In (Fm-3m)", "note": "Its lattice has imaginary harmonic phonons at 295 K in RPBE, of up to 0.62i meV. Whether the real crystal keeps this structure wasn't calculated. In RPBE the program warned that its phonons hadn't converged with their meshes.", "r²SCAN": 2.34, "PBEsol": 2.25, "LAK": 2.44, "HSE06": 2.38, "r²SCAN with spin–orbit coupling": 2.35}], "agreement": {"margin": 0.05, "all methods": {"on_each_member's_sign": {"agree": 3, "disagree": 0}, "on_each_pair's_order": {"agree": 2, "disagree": 0, "too_close_to_tell": 1}}, "PBEsol against r²SCAN": {"on_each_member's_sign": {"agree": 3, "disagree": 0}, "on_each_pair's_order": {"agree": 2, "disagree": 0, "too_close_to_tell": 1}, "mean_difference": -0.042, "mean_absolute_difference_as_percent_of_the_mean_size": 3.6, "mean_absolute_difference_in_changes_between_members_as_percent_of_their_mean_size": 4.1}, "LAK against r²SCAN": {"on_each_member's_sign": {"agree": 3, "disagree": 0}, "on_each_pair's_order": {"agree": 2, "disagree": 0, "too_close_to_tell": 1}, "mean_difference": 0.0427, "mean_absolute_difference_as_percent_of_the_mean_size": 3.7, "mean_absolute_difference_in_changes_between_members_as_percent_of_their_mean_size": 5.0}, "HSE06 against r²SCAN": {"on_each_member's_sign": {"agree": 3, "disagree": 0}, "on_each_pair's_order": {"agree": 2, "disagree": 0, "too_close_to_tell": 1}, "mean_difference": 0.0137, "mean_absolute_difference_as_percent_of_the_mean_size": 1.2, "mean_absolute_difference_in_changes_between_members_as_percent_of_their_mean_size": 2.3}, "r²SCAN with spin–orbit coupling against r²SCAN": {"on_each_member's_sign": {"agree": 3, "disagree": 0}, "on_each_pair's_order": {"agree": 2, "disagree": 0, "too_close_to_tell": 1}, "mean_difference": -0.002, "mean_absolute_difference_as_percent_of_the_mean_size": 0.7, "mean_absolute_difference_in_changes_between_members_as_percent_of_their_mean_size": 1.3}}}, {"quantity": "the mean weak-field Hall coefficient at 295 K, for equal relaxation times, in 1e-10 m³/C", "methods_and_checks": ["Plane-wave PAW DFT, on perfect crystals at zero pressure, some of which may really be disordered, or stable only at another pressure or temperature. The main method is r²SCAN. Every method takes the main one's 0 K lattice. The transport is semiclassical, and the scattering isn't calculated: all states are assumed to have equal times. The mean is a third of the Hall tensor's trace, and is negative for electrons. Our Hall coefficients missed their lab check, which was fixed beforehand for equal paths. In 15 nonmagnetic compounds at room temperature, two of them silicides and none an aluminide, the main method's differed from the measured ones by a median 59%, with one sign wrong, and 5 of 14 elements' signs were wrong too. For equal times the compounds' differed by 57%, with no sign wrong. With the phonons' own scattering they differed by 39%, with no sign wrong, in the 14 that gave a value. Most of the measurements are of films or were read off figures, and three doubtful ones were left out. Other studies of three of our worst misses, which we looked for only afterwards, differ from those used by up to tenfold and lie nearer to ours, so these figures may overstate our errors up to twofold."], "members": [{"member": "MgAg2Zn (Fm-3m)", "note": "In HSE06 the program warned of a possible lower state, with a gap or unpaired spins, though true metals can get that warning too. None was searched for.", "r²SCAN": 0.206, "PBEsol": 0.192, "LAK": 0.187, "HSE06": 0.162, "r²SCAN with spin–orbit coupling": 0.19}, {"member": "MgAg2Cd (Fm-3m)", "note": "In HSE06 the program warned of a possible lower state, with a gap or unpaired spins, though true metals can get that warning too. None was searched for.", "r²SCAN": 0.196, "PBEsol": 0.196, "LAK": 0.143, "HSE06": 0.153, "r²SCAN with spin–orbit coupling": 0.19}, {"member": "MgAg2In (Fm-3m)", "note": "Its lattice has imaginary harmonic phonons at 295 K in RPBE, of up to 0.62i meV. Whether the real crystal keeps this structure wasn't calculated. In RPBE the program warned that its phonons hadn't converged with their meshes.", "r²SCAN": 1.55, "PBEsol": 1.47, "LAK": 1.57, "HSE06": 1.55, "r²SCAN with spin–orbit coupling": 1.54}], "agreement": {"margin": 0.05, "all methods": {"on_each_member's_sign": {"agree": 3, "disagree": 0}, "on_each_pair's_order": {"agree": 2, "disagree": 0, "too_close_to_tell": 1}}, "PBEsol against r²SCAN": {"on_each_member's_sign": {"agree": 3, "disagree": 0}, "on_each_pair's_order": {"agree": 2, "disagree": 0, "too_close_to_tell": 1}, "mean_difference": -0.0313, "mean_absolute_difference_as_percent_of_the_mean_size": 4.8, "mean_absolute_difference_in_changes_between_members_as_percent_of_their_mean_size": 5.9}, "LAK against r²SCAN": {"on_each_member's_sign": {"agree": 3, "disagree": 0}, "on_each_pair's_order": {"agree": 2, "disagree": 0, "too_close_to_tell": 1}, "mean_difference": -0.0173, "mean_absolute_difference_as_percent_of_the_mean_size": 4.7, "mean_absolute_difference_in_changes_between_members_as_percent_of_their_mean_size": 5.4}, "HSE06 against r²SCAN": {"on_each_member's_sign": {"agree": 3, "disagree": 0}, "on_each_pair's_order": {"agree": 2, "disagree": 0, "too_close_to_tell": 1}, "mean_difference": -0.029, "mean_absolute_difference_as_percent_of_the_mean_size": 4.5, "mean_absolute_difference_in_changes_between_members_as_percent_of_their_mean_size": 3.2}, "r²SCAN with spin–orbit coupling against r²SCAN": {"on_each_member's_sign": {"agree": 3, "disagree": 0}, "on_each_pair's_order": {"agree": 2, "disagree": 0, "too_close_to_tell": 1}, "mean_difference": -0.0107, "mean_absolute_difference_as_percent_of_the_mean_size": 1.6, "mean_absolute_difference_in_changes_between_members_as_percent_of_their_mean_size": 0.7}}}, {"quantity": "the mean weak-field Hall coefficient at 295 K, for the phonons' own scattering, in 1e-10 m³/C", "methods_and_checks": ["Plane-wave PAW DFT, on perfect crystals at zero pressure, some of which may really be disordered, or stable only at another pressure or temperature. The main method is r²SCAN. The linearised Boltzmann equation was solved at 295 K, at each functional's own 0 K lattice and without spin–orbit coupling, with harmonic phonons and their couplings from density-functional perturbation theory. It leaves out thermal expansion, anharmonicity, defects and all other scattering. The mean is a third of the Hall tensor's trace, and is negative for electrons. Our Hall coefficients missed their lab check, which was fixed beforehand for equal paths. In 15 nonmagnetic compounds at room temperature, two of them silicides and none an aluminide, the main method's differed from the measured ones by a median 59%, with one sign wrong, and 5 of 14 elements' signs were wrong too. For equal times the compounds' differed by 57%, with no sign wrong. With the phonons' own scattering they differed by 39%, with no sign wrong, in the 14 that gave a value. Most of the measurements are of films or were read off figures, and three doubtful ones were left out. Other studies of three of our worst misses, which we looked for only afterwards, differ from those used by up to tenfold and lie nearer to ours, so these figures may overstate our errors up to twofold."], "members": [{"member": "MgAg2Zn (Fm-3m)", "note": "In HSE06 the program warned of a possible lower state, with a gap or unpaired spins, though true metals can get that warning too. None was searched for.", "r²SCAN": 0.281, "PBEsol": 0.283, "RPBE": 0.219}, {"member": "MgAg2Cd (Fm-3m)", "note": "In HSE06 the program warned of a possible lower state, with a gap or unpaired spins, though true metals can get that warning too. None was searched for.", "r²SCAN": 0.325, "PBEsol": 0.333, "RPBE": 0.278}, {"member": "MgAg2In (Fm-3m)", "note": "Its lattice has imaginary harmonic phonons at 295 K in RPBE, of up to 0.62i meV. Whether the real crystal keeps this structure wasn't calculated. In RPBE the program warned that its phonons hadn't converged with their meshes. There's no value in RPBE.", "r²SCAN": 1.43, "PBEsol": 1.22}], "agreement": {"margin": 0.05, "all methods": {"on_each_member's_sign": {"agree": 3, "disagree": 0}, "on_each_pair's_order": {"agree": 2, "disagree": 0, "too_close_to_tell": 1}}, "PBEsol against r²SCAN": {"on_each_member's_sign": {"agree": 3, "disagree": 0}, "on_each_pair's_order": {"agree": 2, "disagree": 0, "too_close_to_tell": 1}, "mean_difference": -0.0667, "mean_absolute_difference_as_percent_of_the_mean_size": 10.8, "mean_absolute_difference_in_changes_between_members_as_percent_of_their_mean_size": 19.0}, "RPBE against r²SCAN": {"on_each_member's_sign": {"agree": 2, "disagree": 0}, "on_each_pair's_order": {"agree": 0, "disagree": 0, "too_close_to_tell": 1}, "mean_difference": -0.0545, "mean_absolute_difference_as_percent_of_the_mean_size": 18.0, "mean_absolute_difference_in_changes_between_members_as_percent_of_their_mean_size": null}}}, {"quantity": "the transverse magnetoresistance at 295 K, in 10 T and for a path of 10 nm, in %", "methods_and_checks": ["Plane-wave PAW DFT, on perfect crystals at zero pressure, some of which may really be disordered, or stable only at another pressure or temperature. The main method is r²SCAN. Every method takes the main one's 0 K lattice. The transport is semiclassical, and the scattering isn't calculated: all states are assumed to have equal paths. It's a mean over three axes at right angles, and has no lab check."], "members": [{"member": "MgAg2Zn (Fm-3m)", "note": "In HSE06 the program warned of a possible lower state, with a gap or unpaired spins, though true metals can get that warning too. None was searched for.", "r²SCAN": 0.79, "PBEsol": 0.81, "LAK": 0.85, "HSE06": 0.83, "r²SCAN with spin–orbit coupling": 0.68}, {"member": "MgAg2Cd (Fm-3m)", "note": "In HSE06 the program warned of a possible lower state, with a gap or unpaired spins, though true metals can get that warning too. None was searched for.", "r²SCAN": 0.79, "PBEsol": 0.81, "LAK": 0.84, "HSE06": 0.85, "r²SCAN with spin–orbit coupling": 0.72}, {"member": "MgAg2In (Fm-3m)", "note": "Its lattice has imaginary harmonic phonons at 295 K in RPBE, of up to 0.62i meV. Whether the real crystal keeps this structure wasn't calculated. In RPBE the program warned that its phonons hadn't converged with their meshes.", "r²SCAN": 1.2, "PBEsol": 1.3, "LAK": 1.1, "HSE06": 1.1, "r²SCAN with spin–orbit coupling": 1.1}], "agreement": {"margin": 0.01, "all methods": {"on_each_member's_sign": {"agree": 3, "disagree": 0}, "on_each_pair's_order": {"agree": 2, "disagree": 0, "too_close_to_tell": 1}}, "PBEsol against r²SCAN": {"on_each_member's_sign": {"agree": 3, "disagree": 0}, "on_each_pair's_order": {"agree": 2, "disagree": 0, "too_close_to_tell": 1}, "mean_difference": 0.0467, "mean_absolute_difference_as_percent_of_the_mean_size": 5.0, "mean_absolute_difference_in_changes_between_members_as_percent_of_their_mean_size": 19.5}, "LAK against r²SCAN": {"on_each_member's_sign": {"agree": 3, "disagree": 0}, "on_each_pair's_order": {"agree": 2, "disagree": 0, "too_close_to_tell": 1}, "mean_difference": 0.00333, "mean_absolute_difference_as_percent_of_the_mean_size": 7.6, "mean_absolute_difference_in_changes_between_members_as_percent_of_their_mean_size": 39.0}, "HSE06 against r²SCAN": {"on_each_member's_sign": {"agree": 3, "disagree": 0}, "on_each_pair's_order": {"agree": 2, "disagree": 0, "too_close_to_tell": 1}, "mean_difference": 0.0, "mean_absolute_difference_as_percent_of_the_mean_size": 7.2, "mean_absolute_difference_in_changes_between_members_as_percent_of_their_mean_size": 39.0}, "r²SCAN with spin–orbit coupling against r²SCAN": {"on_each_member's_sign": {"agree": 3, "disagree": 0}, "on_each_pair's_order": {"agree": 2, "disagree": 0, "too_close_to_tell": 1}, "mean_difference": -0.0933, "mean_absolute_difference_as_percent_of_the_mean_size": 10.1, "mean_absolute_difference_in_changes_between_members_as_percent_of_their_mean_size": 9.8}}}]}